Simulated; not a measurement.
{"formula": "TlCdCoCl5", "space_group": "C2/c", "property": "relaxed structure and formation energy", "method": {"name": "r²SCAN+U+rVV10 (U = 2.3 eV on Co)", "program": "our DFT code", "known_error": "On oxides and halides with a U in our tests, it missed measured formation enthalpies by 0.03 eV per atom and volumes by 2% on average. Its competing phases and elements may have used any of our builds. Put on one zero, their energies agreed within 0.13 meV per atom in nine of ten, but about one magnetic run in fifty ended in another state."}, "notes": ["A learned potential took the relaxation's first steps, and DFT finished it. No distortion of lower symmetry was looked for, except any that an order of spins or orbitals brings, so the crystal may be unstable against one.", "The values with spin–orbit coupling rest on a further run, with no atom moved and the spins started along c. All the others leave it out. In our tests on six compounds, our DFT code and VASP differed by 0.01 eV per atom on average in the coupling's effect on the formation energy.", "The hull is built from a list of measured and predicted phases of these elements, in the same method. Most of those were relaxed by a learned potential and then loosely by DFT, which in a few left the potential's cell as it was.", "The energies of the metals with a U, and of O₂, F₂ and Cl₂, each have a shift that is fitted to measured formation enthalpies.", "A label such as Cl1 counts that element's sites, in the structure's order.", "The formation energy is relative to hcp Tl, hcp Cd, Co's fitted energy and Cl₂'s fitted energy.", "Our list of phases has no other structure of this formula, so none was compared.", "Its gap is called direct or indirect in the zone of the magnetic cell, which is twice as large as the crystal's primitive cell and folds its bands.", "In our tests on five chlorides and bromides, the gap in r²SCAN with a U was up to 1.5 eV too narrow.", "r²SCAN+U+rVV10 can choose the wrong magnetic order, or give one to a crystal that really has none."], "caution": "Some of these results are doubtful; see the notes after them.", "values": {"formation_energy_eV_per_atom": -1.166, "energy_above_hull_meV_per_atom": 52, "band_gap_eV": 3.19, "gap_is_direct": false, "least_direct_gap_eV": 3.26, "density_g_per_cm3": 4.28, "volume_Å3_per_atom": 26.79, "magnetic_order": "antiferromagnetic", "kind_of_order_is_decided_in_this_method": false, "net_moment_μB_per_formula_unit": 0.0, "formation_energy_with_spin_orbit_eV_per_atom": -1.142, "band_gap_with_spin_orbit_eV": 3.17, "dimensions_of_bonding": 3, "is_polar": false, "nearest_neighbours_Å": {"Co–Cl": 2.27, "Cd–Cl": 2.5, "Tl–Cl": 3.1}, "neighbours": {"Tl": "7 Cl at 3.10 to 3.53 Å [2 more Cl at 3.78 Å]", "Cd": "6 Cl (2 at 2.50, 2 at 2.68 and 2 at 2.73 Å) [CdCl₆ octahedron, angles 82 to 98°]", "Co": "4 Cl (2 at 2.27 and 2 at 2.29 Å) [CoCl₄ tetrahedron, angles 102 to 115°]", "Cl1": "2 Cd at 2.50 Å (133° apart) and 1 Tl at 3.10 Å", "Cl2": "1 Co at 2.27 Å, 1 Cd at 2.68 Å (Co–Cl–Cd 122°) and 2 Tl at 3.12 and 3.53 Å", "Cl3": "1 Co at 2.29 Å, 1 Cd at 2.73 Å (Co–Cl–Cd 132°) and 1 Tl at 3.25 Å"}, "shortest_distances_of_other_pairs_Å": {"Tl–Co": 3.9}, "lowest_mixture_of_other_formulas": [{"formula": "TlCdCl3", "space_group": "Pnma", "share_of_atoms": 0.625, "formation_energy_eV_per_atom": -1.313, "structure_is_from": "the Materials Project"}, {"formula": "CoCl2", "space_group": "R-3m", "share_of_atoms": 0.375, "formation_energy_eV_per_atom": -1.06, "structure_is_from": "the Materials Project"}], "energy_above_that_mixture_meV_per_atom": 52}, "structure": {"cell": {"a": 8.636, "b": 11.688, "c": 9.162, "beta": 112.02}, "sites": [["Tl", "4e", 0, 0.3509, 0.25], ["Cd", "4a", 0, 0, 0], ["Co", "4e", 0, 0.6844, 0.25], ["Cl", "4e", 0, 0.0853, 0.25], ["Cl", "8f", 0.119, 0.2067, 0.6146], ["Cl", "8f", 0.1844, 0.4241, 0.9472]], "relaxed_in": "r²SCAN+U+rVV10 (U = 2.3 eV on Co)", "before_relaxation": {"source": "a calculated one from the Alexandria database", "space_group": "C2/c", "cell": {"a": 8.913, "b": 11.894, "c": 9.421, "beta": 113.37}, "sites": [["Tl", "4e", 0, 0.3471, 0.25], ["Cd", "4a", 0, 0, 0], ["Co", "4e", 0, 0.6863, 0.25], ["Cl", "4e", 0, 0.0817, 0.25], ["Cl", "8f", 0.1121, 0.2069, 0.6184], ["Cl", "8f", 0.1818, 0.4257, 0.9323]]}}, "notes_on_the_results": {"notes": ["The lowest orders that were compared lie within 1 meV per magnetic atom of each other, so in this method the crystal would order only below about 10 K, if at all, unless other pairs of spins couple more strongly.", "Through its 7 Cl, Tl shares edges with 2 Tl, 4 Cd and 1 Co, and corners with 4 Co. Through its 6 Cl, Cd shares edges with 4 Tl, and corners with 2 Cd (Cd–Cl–Cd 133°) and 4 Co. Through its 4 Cl, Co shares an edge with 1 Tl, and corners with 4 Tl and 4 Cd.", "The magnetic order is undecided, since the lowest states are too close to rank with confidence.", "The gap depends on the order: in r²SCAN+U+rVV10 and on the same k-points, another state, with a net moment of 3.0 μB per formula unit, has a gap that is 0.16 eV narrower.", "Occupations of the d shells' natural orbitals, out of 1 for each spin, with U = 2.3 eV on Co: Co, majority 1.00 × 4, 0.99 and minority 0.99 × 2, 0.12, 0.11, 0.09.", "The electrons with a U may settle in several states, and this is the lowest that a search found in this cell."]}, "run_times": {"relaxation_and_ground_state": ["The learned potential PET-OMat, first guess at the structure, which DFT may not use (16 atoms): 11 s on 4 vCPUs (Intel Xeon).", "Our DFT code, r²SCAN+U+rVV10 single point, 14 runs (spin-polarised): from 9 s (16 atoms, 3×3×3 k-mesh) to 46 s (32 atoms, 18 k-points, light settings) on 16 vCPUs (Intel Xeon), summing to 5.0 min.", "Our DFT code, r²SCAN+U+rVV10 single point, 6 runs (16 atoms, 24 k-points): from 22 s (light settings) to 45 s (spin-polarised) on 4 vCPUs (Intel Xeon), summing to 3.0 min.", "Our DFT code, r²SCAN+U+rVV10 search for the lowest filling of the orbitals, 2 runs (spin-polarised, light settings): 80 s (32 atoms, 4 k-points) and 2.8 min (16 atoms, 9 k-points) on 4 vCPUs (Intel Xeon).", "Our DFT code, r²SCAN+U+rVV10 relaxation, 4 runs (spin-polarised): from 28 s (16 atoms, 3×3×3 k-mesh, 6 steps) to 40 s (32 atoms, 48 k-points, 2 steps) on 16 vCPUs, summing to 2.4 min.", "Our DFT code, r²SCAN+U+rVV10 single point with band energies, 3 runs (32 atoms, spin-polarised): from 28 s (8 k-points, bands at 13 k-points) to 2.9 min (48 k-points, bands at 62 k-points) on 16 vCPUs (Intel Xeon), summing to 4.7 min.", "Our DFT code, r²SCAN+U+rVV10+SOC single point with band energies (32 atoms, 8 k-points, bands at 13 k-points): 1.9 min on 16 vCPUs (Intel Xeon).", "Together these used 4.2 vCPU-hours."]}}